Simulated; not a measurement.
{"material": "amorphous SiO₂/largely crystalline HfO₂ with an oxide layer of 75% V and 25% La", "family": "dipole layers between amorphous silica and largely crystalline hafnia", "design": {"dopant": "La", "codopant": "V", "share": 75}, "added_cations_1e14_per_cm2": {"La": 1.81, "V": 5.44}, "method": "Learned potentials made this structure. NEP89 quenched the two films, and PET-MAD relaxed them, and then, with every mass set to 25 u, melted the middle of the stack at 5000 K, held it at 3200 K for 4.5 ps, cooled it to 1400 K in 9 ps and then to 100 K, and relaxed it. r²SCAN at 500 eV (PAW, Γ point, dipole correction) then relaxed it for up to 12 steps, towards 0.12 eV/Å. Atoms tagged 0 stayed where the potentials put them, and those tagged 2 moved as one body. The undoped stacks' and crystalline oxides' values were calculated beforehand in the DFT code, with the same PAW files. A threshold shift is the vacuum step of a blank, which is the same stack with a layer of HfO₂, less this stack's.", "check_against_measurements": "This method missed its check: for six elements, differences between mean shifts were 0.32 V off, where 0.25 was allowed and predicting no change gives 0.44. That supports a large change's direction, and not its size. The other quantities are unchecked. No measured shift was compared for V.", "limits": "There is no silicon channel, gate metal or fixed charge, and the layer was put at the interface by hand. The potentials have no explicit long-range electrostatics. PET-MAD's energies favour large dipoles more than r²SCAN's do, so it probably exaggerates differences between layers. The slab's free faces can set its gap. The melt's height is fixed by an assumed volume for each oxide, which the added thickness mostly repeats.", "note": "This is one small glass. Its step scatters from glass to glass by 0.6 to 1.2 V, depending on the layer, so only the mean of many is a prediction. A state's shares are as the DFT code divides it among the atoms, and another division would give other shares.", "zero_of_the_shifts": "The blank only adds HfO₂ to HfO₂, which should shift nothing, yet its vacuum step lies 0.26 ± 0.05 V from that of the stack with no layer, for an unknown cause. So the zero of these shifts is unsure by about that much, and those from the blank were mostly more negative than the measured ones.", "threshold_shift_of_all_cells_V": {"mean": -0.343, "standard_error": 0.073, "cells": 127, "mean_from_the_stack_with_no_layer": -0.077}, "r2SCAN": {"vacuum_step_hafnia_less_silica_eV": -2.92, "slab_gap_eV": 1.403, "highest_filled_state_shares": {"Si": 0.03, "O": 0.96, "Hf": 0.0, "La": 0.01, "V": 0.01}, "lowest_empty_state_shares": {"Si": 0.0, "O": 0.26, "Hf": 0.03, "La": 0.0, "V": 0.71}, "threshold_shift_V": 1.32, "largest_force_left_eV_per_angstrom": 0.449, "dopants": {"La": {"effective_coordination_number": 3.76, "oxygen_bond_angstrom": 2.335, "share_of_its_oxygens_on_Si": 0.38, "share_of_its_oxygens_on_Hf": 0.25}, "V": {"effective_coordination_number": 3.96, "oxygen_bond_angstrom": 1.726, "share_of_its_oxygens_on_Si": 0.08, "share_of_its_oxygens_on_Hf": 0.72}}, "Si_O_Si_bridges": 45, "oxygens_on_one_Si": 6, "O_O_bonds": 0}, "structure_from_the_learned_potentials": {"cell_angstrom": [10.5, 10.5, 30.0], "elements": "Si Si Si Si O Si O O O O O O O O Si O Si O O O O Si Si O Si O Si Si O Si O Si O O Si O O Si Si O Si O O O Si O Si O O O O O O O O Si O O O Si O O O O O O Si O O O Si O O O O Hf Hf Hf O O Hf O Hf O Hf O O Hf O O Hf Hf O O Hf Hf O O Hf Hf O O O O Hf O O Hf O Hf O O Hf O O O O O O O Hf O O O O Hf Hf O O O O O Hf Hf O O O O O O O O Hf Hf O O O La V V O La V O O O O O V O O O O O O O V O O V", "tags": "10110101010010101001100110010000001010010001110011011111001011010101111012222222211112211112212111111122111221212121221211121121221112221212222211111111111111111111111111", "positions_angstrom": [[6.622, 8.126, 12.545], [0.029, 0.477, 6.36], [4.444, 1.158, 11.057], [1.516, 0.994, 10.057], [0.359, 4.674, 5.721], [8.215, 2.889, 11.56], [9.82, 3.483, 7.743], [6.926, 3.513, 12.287], [0.684, 6.24, 7.931], [7.877, 7.219, 11.987], [0.181, 1.954, 5.709], [3.672, 9.9, 8.012], [9.41, 9.372, 12.06], [10.15, 7.222, 5.732], [4.457, 3.91, 9.644], [7.643, 7.976, 5.81], [10.276, 6.246, 9.307], [6.54, 6.491, 7.608], [8.519, 3.264, 5.44], [5.081, 0.074, 10.021], [2.856, 8.62, 13.167], [5.299, 6.483, 8.62], [2.772, 0.63, 7.411], [2.809, 0.907, 11.036], [8.209, 10.254, 11.389], [7.267, 3.893, 7.662], [9.726, 9.904, 8.881], [2.035, 5.119, 11.139], [4.418, 3.445, 8.111], [9.18, 8.419, 6.236], [9.658, 9.838, 5.561], [4.358, 3.107, 6.541], [4.987, 6.878, 5.529], [2.139, 1.494, 8.639], [0.523, 2.905, 12.198], [1.559, 10.446, 6.569], [5.136, 7.607, 12.151], [0.732, 6.16, 6.3], [6.57, 6.749, 6.02], [5.305, 8.026, 9.133], [3.713, 6.039, 6.192], [9.44, 8.628, 7.856], [3.912, 6.239, 7.796], [4.913, 2.626, 10.508], [4.322, 9.286, 9.401], [2.794, 6.408, 11.724], [8.556, 4.02, 8.617], [9.779, 0.637, 7.805], [6.828, 9.578, 11.843], [9.92, 7.554, 10.232], [2.232, 6.563, 5.799], [0.567, 2.086, 10.786], [5.388, 5.277, 9.716], [10.461, 7.15, 12.884], [8.273, 3.204, 9.973], [9.439, 7.734, 11.814], [7.074, 5.351, 5.369], [8.817, 5.601, 8.94], [9.525, 3.494, 12.302], [9.993, 3.36, 6.132], [0.658, 5.366, 10.329], [0.841, 1.893, 13.437], [3.708, 4.437, 5.844], [0.625, 10.141, 9.733], [3.584, 1.677, 6.452], [1.59, 4.101, 12.325], [7.146, 3.866, 6.038], [2.982, 4.321, 10.113], [3.291, 8.68, 10.51], [8.422, 10.114, 9.789], [3.524, 7.862, 11.92], [5.812, 2.971, 5.807], [2.397, 3.273, 18.862], [0.66, 6.639, 24.578], [7.664, 6.639, 24.571], [4.163, 0.02, 23.1], [5.912, 2.685, 24.201], [7.663, 0.022, 23.102], [5.913, 4.155, 22.808], [9.415, 6.684, 22.615], [9.412, 2.684, 24.207], [4.505, 0.12, 20.935], [0.923, 9.826, 19.167], [7.713, 5.606, 20.847], [2.25, 6.922, 20.53], [5.914, 6.683, 22.615], [9.414, 4.155, 22.817], [5.917, 5.057, 16.19], [9.444, 3.475, 18.932], [4.032, 5.542, 20.942], [9.646, 1.873, 20.488], [7.663, 5.27, 23.098], [7.659, 3.832, 24.628], [2.702, 5.941, 18.779], [0.663, 5.272, 23.103], [7.534, 4.321, 19.12], [4.052, 4.615, 17.01], [7.428, 0.139, 21.011], [6.347, 8.675, 15.994], [5.965, 1.705, 20.457], [5.608, 6.977, 16.501], [5.974, 5.439, 14.216], [2.41, 1.436, 22.618], [2.412, 9.408, 22.817], [2.246, 1.88, 20.48], [4.13, 2.737, 20.695], [0.454, 8.199, 20.389], [0.661, 0.022, 23.104], [5.915, 1.432, 22.618], [5.898, 7.056, 20.486], [2.409, 6.686, 22.62], [0.631, 5.71, 20.92], [4.163, 5.271, 23.099], [4.208, 3.602, 13.146], [4.164, 6.637, 24.573], [1.974, 0.247, 15.292], [9.412, 9.407, 22.812], [4.164, 3.83, 24.626], [7.726, 2.728, 20.601], [5.914, 9.404, 22.811], [4.153, 4.293, 19.306], [5.433, 8.727, 19.062], [9.211, 10.382, 19.274], [0.662, 1.39, 24.578], [9.981, 10.298, 14.78], [9.464, 6.86, 20.542], [2.413, 2.684, 24.204], [0.125, 2.174, 16.226], [7.661, 9.081, 24.628], [0.66, 9.082, 24.629], [0.718, 0.294, 21.014], [0.201, 8.82, 17.5], [0.57, 3.16, 17.858], [2.412, 7.934, 24.205], [4.163, 9.079, 24.627], [0.663, 3.832, 24.631], [7.677, 8.151, 20.266], [7.663, 1.389, 24.577], [4.064, 8.074, 21.003], [4.162, 1.388, 24.573], [2.413, 4.157, 22.815], [9.412, 1.435, 22.621], [5.913, 7.933, 24.201], [9.412, 7.933, 24.201], [7.523, 4.62, 17.172], [8.24, 1.294, 11.816], [2.549, 8.462, 19.138], [1.038, 8.287, 14.463], [5.745, 3.861, 13.565], [7.607, 9.848, 19.422], [9.325, 7.263, 15.831], [4.159, 1.152, 14.577], [4.013, 9.366, 19.762], [6.55, 0.528, 18.794], [6.785, 8.349, 14.146], [4.896, 0.939, 12.572], [0.653, 2.932, 21.038], [5.812, 5.703, 19.07], [2.605, 5.674, 17.037], [7.833, 8.853, 17.516], [5.85, 3.175, 18.943], [2.809, 0.272, 19.206], [2.551, 6.989, 16.082], [1.183, 4.806, 16.764], [0.602, 1.411, 18.874], [9.27, 6.536, 18.544], [0.53, 1.044, 14.948], [5.808, 3.063, 15.124], [5.132, 10.132, 15.889], [9.297, 7.831, 17.333]]}, "structure_after_r2SCAN": {"cell_angstrom": [10.5, 10.5, 30.0], "elements": "Si Si Si Si O Si O O O O O O O O Si O Si O O O O Si Si O Si O Si Si O Si O Si O O Si O O Si Si O Si O O O Si O Si O O O O O O O O Si O O O Si O O O O O O Si O O O Si O O O O Hf Hf Hf O O Hf O Hf O Hf O O Hf O O Hf Hf O O Hf Hf O O Hf Hf O O O O Hf O O Hf O Hf O O Hf O O O O O O O Hf O O O O Hf Hf O O O O O Hf Hf O O O O O O O O Hf Hf O O O La V V O La V O O O O O V O O O O O O O V O O V", "tags": "10110101010010101001100110010000001010010001110011011111001011010101111012222222211112211112212111111122111221212121221211121121221112221212222211111111111111111111111111", "positions_angstrom": [[6.573, 8.018, 12.451], [0.029, 0.477, 6.36], [4.425, 1.201, 11.024], [1.514, 0.99, 10.054], [0.359, 4.674, 5.721], [8.208, 2.822, 11.529], [9.82, 3.483, 7.743], [6.878, 3.414, 12.19], [0.684, 6.24, 7.931], [7.821, 7.145, 11.843], [0.181, 1.954, 5.709], [3.672, 9.9, 8.012], [9.359, 9.287, 12.046], [10.15, 7.222, 5.732], [4.429, 3.948, 9.622], [7.643, 7.976, 5.81], [10.285, 6.215, 9.294], [6.54, 6.491, 7.608], [8.519, 3.264, 5.44], [5.055, 0.039, 10.078], [2.892, 8.666, 13.184], [5.299, 6.483, 8.62], [2.772, 0.63, 7.411], [2.798, 0.898, 11.059], [8.174, 10.195, 11.381], [7.267, 3.893, 7.662], [9.726, 9.904, 8.881], [1.995, 5.1, 11.156], [4.418, 3.445, 8.111], [9.18, 8.419, 6.236], [9.658, 9.838, 5.561], [4.358, 3.107, 6.541], [4.987, 6.878, 5.529], [2.139, 1.494, 8.639], [0.492, 2.87, 12.202], [1.559, 10.446, 6.569], [5.07, 7.536, 12.076], [0.732, 6.16, 6.3], [6.57, 6.749, 6.02], [5.29, 8.024, 9.151], [3.713, 6.039, 6.192], [9.44, 8.628, 7.856], [3.912, 6.239, 7.796], [4.879, 2.624, 10.416], [4.298, 9.275, 9.401], [2.644, 6.449, 11.764], [8.556, 4.02, 8.617], [9.779, 0.637, 7.805], [6.79, 9.525, 11.865], [9.955, 7.535, 10.209], [2.232, 6.563, 5.799], [0.563, 2.08, 10.783], [5.387, 5.284, 9.719], [10.354, 7.053, 12.858], [8.306, 3.161, 9.956], [9.384, 7.665, 11.745], [7.074, 5.351, 5.369], [8.817, 5.601, 8.94], [9.486, 3.433, 12.322], [9.993, 3.36, 6.132], [0.616, 5.309, 10.337], [0.784, 1.832, 13.445], [3.708, 4.437, 5.844], [0.614, 10.142, 9.752], [3.584, 1.677, 6.452], [1.555, 4.069, 12.346], [7.146, 3.866, 6.038], [2.96, 4.37, 10.105], [3.234, 8.672, 10.492], [8.406, 10.08, 9.784], [3.469, 7.853, 11.894], [5.812, 2.971, 5.807], [2.039, 2.997, 18.836], [0.289, 6.373, 24.535], [7.293, 6.373, 24.528], [3.792, -0.246, 23.058], [5.541, 2.419, 24.158], [7.292, -0.244, 23.059], [5.542, 3.889, 22.766], [9.044, 6.418, 22.573], [9.041, 2.418, 24.165], [4.12, -0.15, 20.901], [0.572, 9.557, 19.113], [7.35, 5.335, 20.819], [1.888, 6.641, 20.482], [5.543, 6.417, 22.572], [9.042, 3.89, 22.774], [5.6, 4.624, 16.047], [9.086, 3.182, 18.905], [3.67, 5.276, 20.902], [9.286, 1.597, 20.433], [7.292, 5.004, 23.055], [7.288, 3.566, 24.586], [2.351, 5.671, 18.744], [0.292, 5.006, 23.061], [7.167, 4.016, 19.065], [3.692, 4.341, 16.984], [7.068, -0.145, 20.971], [6.189, 8.211, 15.914], [5.596, 1.427, 20.408], [5.317, 6.572, 16.348], [6.09, 5.075, 14.193], [2.038, 1.17, 22.576], [2.041, 9.142, 22.774], [1.897, 1.603, 20.428], [3.77, 2.472, 20.668], [0.082, 7.92, 20.326], [0.29, -0.244, 23.061], [5.544, 1.166, 22.575], [5.553, 6.761, 20.444], [2.038, 6.421, 22.577], [0.272, 5.439, 20.893], [3.792, 5.005, 23.057], [4.197, 4.084, 12.637], [3.793, 6.371, 24.531], [1.79, 0.086, 15.312], [9.041, 9.141, 22.769], [3.792, 3.564, 24.584], [7.35, 2.444, 20.557], [5.542, 9.139, 22.768], [3.792, 4.018, 19.255], [5.077, 8.426, 19.047], [8.843, 10.136, 19.207], [0.291, 1.124, 24.536], [9.858, 10.144, 14.623], [9.104, 6.576, 20.498], [2.042, 2.418, 24.161], [-0.181, 1.934, 16.176], [7.29, 8.815, 24.586], [0.288, 8.816, 24.586], [0.348, 0.014, 20.966], [-0.116, 8.54, 17.446], [0.219, 2.905, 17.826], [2.04, 7.669, 24.162], [3.792, 8.813, 24.585], [0.292, 3.566, 24.588], [7.328, 7.875, 20.236], [7.292, 1.124, 24.535], [3.696, 7.806, 20.987], [3.791, 1.122, 24.53], [2.042, 3.891, 22.772], [9.041, 1.17, 22.579], [5.542, 7.667, 24.158], [9.041, 7.668, 24.159], [7.152, 4.198, 17.117], [8.235, 1.23, 11.819], [2.201, 8.185, 19.107], [0.946, 8.168, 14.374], [5.553, 3.666, 13.335], [7.252, 9.571, 19.371], [8.903, 7.004, 15.799], [4.026, 0.551, 14.471], [3.656, 9.072, 19.736], [6.174, 0.235, 18.757], [6.705, 8.118, 14.06], [4.95, 1.193, 12.544], [0.294, 2.645, 20.992], [5.469, 5.414, 19.041], [2.274, 5.408, 16.991], [7.522, 8.529, 17.555], [5.472, 2.873, 18.899], [2.463, -0.012, 19.151], [2.23, 6.716, 16.015], [0.842, 4.546, 16.746], [0.262, 1.134, 18.823], [8.921, 6.22, 18.506], [0.368, 0.9, 14.885], [5.137, 2.85, 14.923], [4.957, 9.648, 15.895], [8.985, 7.529, 17.308]]}, "run_times": ["melt and quench of 2 cells with the learned potential PET-MAD, 64 runs (170 atoms): 3,049 to 9,246 s each on 4 vCPUs (AMD EPYC).", "r²SCAN relaxation, 128 runs (170 atoms): 120 to 1,245 s each on 16 vCPUs (AMD EPYC, Intel Xeon).", "HSE06 single point, 4 runs (170 atoms): 857 to 1,393 s each on 16 vCPUs (AMD EPYC, Intel Xeon)."]}